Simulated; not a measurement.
{"formula": "TlAsO4", "space_group": "Cmcm", "property": "orbital make-up of the electronic states", "method": {"name": "r²SCAN, with Löwdin's projections of the states", "program": "our DFT code", "known_error": "In our tests on 61 crystals, our DFT code and VASP agreed within 0.05 eV on a centre and 1 point on a share nine times in ten, but another choice of orbitals often changes a share by 10 to 60% of itself, and typically moves a centre by 0.1 eV, or by 0.3 for an early metal's d and 0.7 for a metal's p."}, "notes": ["Our DFT code projects the states on free atoms' orbitals, made orthogonal by Löwdin's method, and our own script averages over energy, so counts and shares are approximate.", "A shell's centre is the mean energy of the middle 80% of its filled states, over all its element's atoms, and its marks are the means around their 10% and 90% points. Its count includes its share of the bonds, so a formally empty shell has one too.", "What a shell has below the lowest energy that is counted, as in the 2s bands of N, O and F, is left out, so its count can be short.", "Energies are from the valence-band top, and states are counted down to −12 eV, or −17 for Tl 6s and As 4s. A shell may have gaps between its marks, so its centre is a mean and needn't be a level. Weight in a distant band can pull a mark far out, and the centre too.", "The shares of the highest filled and the lowest empty state are means over any states that are degenerate with them. Those within 0.3 eV can differ, since a flatter band nearby can outweigh that state.", "The rest of the states lies in shells that aren't named, such as most elements' outer s, or in no orbital, as between the atoms.", "These states are calculated without spin–orbit coupling, which would split Tl 6p.", "The remaining notes are on the crystal's structure and ground state.", "The gap in r²SCAN is typically 20 to 30% too narrow, by our tests."], "values": {"filled_shells": {"Tl 6s": {"electrons_per_atom": 0.7, "centre_eV": -5.61, "lower_mark_eV": -7.9, "upper_mark_eV": -2.8}, "Tl 6p": {"electrons_per_atom": 0.7, "centre_eV": -3.56, "lower_mark_eV": -6.8, "upper_mark_eV": -1.7}, "As 4s": {"electrons_per_atom": 0.6, "centre_eV": -8.4, "lower_mark_eV": -10.5, "upper_mark_eV": -6.3}, "As 4p": {"electrons_per_atom": 1.2, "centre_eV": -4.47, "lower_mark_eV": -6.8, "upper_mark_eV": -2.7}, "O 2p": {"electrons_per_atom": 4.9, "centre_eV": -2.36, "lower_mark_eV": -6.4, "upper_mark_eV": -0.5}}, "shares_within_0.3_eV_of_the_valence_band_top_percent": {"O 2p": 96, "the rest": 3}, "shares_within_0.3_eV_of_the_conduction_band_bottom_percent": {"Tl 6s": 45, "O 2p": 24, "As 4s": 8, "As 4p": 3, "Tl 6p": 1, "the rest": 18}, "shares_of_the_highest_filled_state_percent": {"O 2p": 98, "the rest": 2}, "shares_of_the_lowest_empty_state_percent": {"Tl 6s": 47, "O 2p": 23, "As 4s": 9, "As 4p": 3, "the rest": 18}}, "structure": {"cell": {"a": 5.707, "b": 8.176, "c": 7.25}, "sites": [["Tl", "4a", 0, 0, 0], ["As", "4c", 0, 0.359, 0.25], ["O", "8f", 0, 0.2591, 0.0478], ["O", "8g", 0.2454, 0.4792, 0.25]], "relaxed_in": "r²SCAN", "starting_structure": "a calculated one from the Open Quantum Materials Database"}, "ground_state": {"method": "r²SCAN", "program": "our DFT code", "energy_above_hull_meV_per_atom": 0, "magnetic_order": "none"}, "run_times": {"this_property": ["Our DFT code, r²SCAN single point with density of states (12 atoms, 144 k-points, 1,152-point k-mesh for the density of states): 8 s on 16 vCPUs (AMD EPYC)."]}}